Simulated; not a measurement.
{"formula": "MnPdBr6", "space_group": "C2/m", "property": "relaxed structure and formation energy", "method": {"name": "r²SCAN+U+rVV10 (U = 1.7 eV on Mn)", "program": "dft", "known_error": "On oxides and halides with a U in our tests, it missed measured formation enthalpies by 0.03 eV per atom and volumes by 2% on average. Its competing phases and elements may have used any of our builds. Put on one zero, their energies agreed within 0.13 meV per atom in nine of ten, but about one magnetic run in fifty ended in another state."}, "notes": ["DFT took every step of the relaxation. No distortion of lower symmetry was looked for, except any that an order of spins or orbitals brings, so the crystal may be unstable against one.", "The hull is built from a list of measured and predicted phases of these elements, in the same method. Most of those were relaxed by a learned potential and then loosely by DFT, which in a few left the potential's cell as it was.", "The energies of the metals with a U, and of O₂, F₂ and Cl₂, each have a shift that is fitted to measured formation enthalpies.", "A label such as Br1 counts that element's sites, in the structure's order.", "Our list of phases has no other structure of this formula, so none was compared.", "Its gap is called direct or indirect in the zone of the magnetic cell, which is twice as large as the crystal's primitive cell and folds its bands.", "In our tests on five chlorides and bromides, the gap in r²SCAN with a U was up to 1.5 eV too narrow.", "r²SCAN+U+rVV10 can choose the wrong magnetic order, or give one to a crystal that really has none."], "caution": "Some of these results are doubtful; see the notes after them.", "values": {"formation_energy_eV_per_atom": -0.577, "energy_above_hull_meV_per_atom": 71, "band_gap_eV": 0.3, "gap_is_direct": false, "least_direct_gap_eV": 0.35, "density_g_per_cm3": 4.99, "volume_Å3_per_atom": 26.65, "magnetic_order": "antiferromagnetic", "kind_of_order_is_decided_in_this_method": true, "net_moment_μB_per_formula_unit": 0.0, "dimensions_of_bonding": 2, "is_polar": false, "nearest_neighbours_Å": {"Pd–Br": 2.49, "Mn–Br": 2.63}, "neighbours": {"Mn": "6 Br (4 at 2.63 and 2 at 2.69 Å) [MnBr₆ octahedron, angles 84 to 96°]", "Pd": "6 Br (4 at 2.49 and 2 at 2.51 Å) [PdBr₆ octahedron]", "Br1": "1 Pd at 2.51 Å and 1 Mn at 2.69 Å (Pd–Br–Mn 179°)", "Br2": "1 Pd at 2.49 Å and 1 Mn at 2.63 Å (Pd–Br–Mn 93°)"}, "shortest_distances_of_other_pairs_Å": {"Mn–Pd": 3.72}, "lowest_mixture_of_other_formulas": [{"formula": "PdBr3", "space_group": "C2/c", "share_of_atoms": 0.5, "formation_energy_eV_per_atom": -0.351, "structure_is_by_analogy": true}, {"formula": "MnBr2", "space_group": "P-3m1", "share_of_atoms": 0.375, "formation_energy_eV_per_atom": -1.259, "structure_is_from": "the Materials Project"}, {"formula": "Br2", "share_of_atoms": 0.125}], "energy_above_that_mixture_meV_per_atom": 71, "lower_form_from_a_second_start": {"space_group": "P-31m", "cell": {"a": 6.416, "c": 6.416}, "sites": [["Mn", "1a", 0, 0, 0], ["Pd", "1b", 0, 0, 0.5], ["Br", "6k", 0.3143, 0, 0.2708]]}}, "structure": {"cell": {"a": 6.404, "b": 11.003, "c": 6.393, "beta": 108.81}, "sites": [["Mn", "2a", 0, 0, 0], ["Pd", "2d", 0, 0.5, 0.5], ["Br", "4i", 0.2561, 0, 0.7386], ["Br", "8j", 0.2341, 0.3406, 0.741]], "relaxed_in": "r²SCAN+U+rVV10 (U = 1.7 eV on Mn)", "before_relaxation": {"source": "a calculated one from the Alexandria database", "space_group": "C2/m", "cell": {"a": 6.998, "b": 11.369, "c": 7.018, "beta": 118.04}, "sites": [["Mn", "2a", 0, 0, 0], ["Pd", "2d", 0, 0.5, 0.5], ["Br", "4i", 0.1985, 0, 0.7986], ["Br", "8j", 0.2421, 0.3486, 0.7448]]}}, "notes_on_the_results": {"notes": ["The crystal's relaxation moved far from the starting structure.", "Through its 6 Br, Mn shares edges with 2 Pd, and corners with 2 Pd. Through its 6 Br, Pd shares edges with 2 Mn, and corners with 2 Mn.", "The strongest bonds, judged by their lengths, form layers, and the shortest contact between those is Br–Br at 3.73 Å.", "Started from a learned potential's guess instead, DFT relaxes the crystal into another form, with space group P-31m and 28.59 Å³ per atom, which is 39 meV per atom lower, and which the energy above the hull doesn't count. That form is antiferromagnetic, with moments of up to 4.50 μB within atomic spheres.", "Neighbours in that form: Mn has 6 Br at 2.66 Å [MnBr₆ octahedron, angles 82 to 98°]. Pd has 6 Br at 2.50 Å [PdBr₆ octahedron]. Br has 1 Pd at 2.50 Å and 1 Mn at 2.66 Å (Pd–Br–Mn 77°). The shortest Mn–Pd distance is 3.21 Å.", "In that form the strongest bonds, judged by their lengths, form chains, and the shortest contact between those is Br–Br at 3.78 Å.", "The other values and the later notes are of the crystal, and not of that form.", "The formation energy is relative to Mn's fitted energy, fcc Pd (ferromagnetic in r²SCAN+rVV10, unlike the real metal; the moments lower that metal by about 10 meV per Pd atom) and solid Br₂.", "Occupations of the d shells' natural orbitals, out of 1 for each spin, with U = 1.7 eV on Mn: Mn, majority 1.00 × 4, 0.94 and minority 0.13, 0.09, 0.04, 0.03, 0.02.", "The electrons with a U may settle in several states, and this is the lowest that a search found in this cell."]}, "run_times": {"relaxation_and_ground_state": ["The learned potential PET-OMat, first guess at the structure, which DFT may not use (8 atoms): 8 s on 4 vCPUs (Intel Xeon).", "r²SCAN+U+rVV10 single point, 18 runs (spin-polarised): from 7 s (8 atoms, 36 k-points) to 26 s (8 atoms, 42 k-points) on 4 vCPUs, summing to 5.4 min.", "r²SCAN+U+rVV10 single point, 19 runs (spin-polarised): from 6 s (8 atoms, 5×5×5 k-mesh, light settings) to 19 s (16 atoms, 64 k-points, light settings) on 16 vCPUs (Intel Xeon), summing to 3.2 min.", "r²SCAN+U+rVV10 search for the lowest filling of the orbitals, 3 runs (spin-polarised, light settings): from 22 s (8 atoms, 12 k-points) to 3.0 min (8 atoms, 18 k-points) on 4 vCPUs (Intel Xeon), summing to 3.9 min.", "r²SCAN+U+rVV10 relaxation, 13 runs (spin-polarised): from 8 s (8 atoms, 45 k-points, 2 steps) to 45 s (8 atoms, 144 k-points, 14 steps) on 16 vCPUs (Intel Xeon), summing to 4.3 min.", "r²SCAN+U+rVV10 single point with band energies, 2 runs (16 atoms, 108 k-points, spin-polarised): 32 s (bands at 51 k-points) and 39 s (bands at 121 k-points) on 16 vCPUs (Intel Xeon).", "Together these used 3.0 vCPU-hours."]}}